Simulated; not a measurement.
{"film": "amorphous In–Ga–Zn oxide (In:Ga:Zn = 2:2:1)", "defect": "a proton", "series": "Protons in whole cells of amorphous In–Ga–Zn oxides, from film to film", "method": "Plane-wave PAW DFT in our DFT code, at the one k-point (¼, ¼, ¼) and at the film's own fixed lattice. r²SCAN found the structures, with the middle of a smooth cutoff at 330 eV in the searches and then at 540 eV. HSE06, DD-PBE0 and HISS are single points at those structures, at 510 eV. DD-PBE0 has 1/ε∞ = 0.278 of exact exchange, by the film's calculated ε∞, and HISS is a double range-separated hybrid. An even number of electrons was relaxed without spin, and then tested for a lower magnetic state in r²SCAN, but not in the hybrids. \"HSE06, relaxed\" has each structure converged again in HSE06. The search alone was at the k-point (½, ½, ½). A site is named by the metals about its O in the perfect film. The proton was relaxed from three starts on every O, and from more on the lower ones, with no anneal of the film. The hydride was relaxed in holes throughout the cell, and again about the lowest. A minimum or a hop wasn't kept if its atoms that move over 0.5 Å are 20 or more, and form a chain across the cell, and so join their own images. A glass can relax for good when it's disturbed. So at low or limiting minima the defect was undone and the film relaxed, and any gain of over 0.05 eV was added back there, and at each minimum that is nearer to that film than to the first. That test can miss a gain, so a low site may still owe some of its depth to one. It can also find a gain that a form hadn't taken, which puts that form too high. At −1, H was also searched throughout the cell as a hydroxyl beside two electrons that metals trap, mostly by drawing two metals together as the O between them made way. That search was at (¼, ¼, ¼), and passed over any form whose undoing left the glass itself lower. Each such form has its own correction for images. It had no hops, so how fast it arises is unknown. The table's energies are r²SCAN single points at 540 eV on the search's structures. An O's lowest minimum may also be one that the search for hops came upon, and the low sites were searched hardest. The cell's lowest were relaxed again at 540 eV. A linear fit of ours, of the hybrids' energies to interatomic distances, then picked any further minima of charge +1 that a hybrid might put under the lowest, and up to three of those were converged too. One was passed over if it lay in another relaxed film, or if its own or a neighbour's undoing showed a gain in r²SCAN, or by that fit one of over half its depth in a hybrid. No value is the fit's. A formation energy has the Fermi level at the same method's conduction edge, with the atoms at rest, counts O from ½O₂ and H from ½H₂, and has Kumagai and Oba's correction for a charge's images, as the mean over the cell's converged structures at that charge. The level is the Fermi level at which the lowest forms that were found at the two charges tie, wherever they lie in the cell. It's counted from that edge, so one in the gap is negative. Lengths, charges and harmonic wavenumbers are r²SCAN's. In, Ga and Zn count as bonded to O within 2.65, 2.35 and 2.5 Å, and to H within 2.45, 2.2 and 2.25. A bond to O is broken or made if it passes that by 0.15 Å on both sides.", "film's_making": "The film is modelled by 8 cubic, periodic and stoichiometric cells of 168 atoms, with no surface and no hydrogen of their own. A learned potential cooled each from a melt, at 10 K/ps from 1,900 to 700 K, at no pressure. r²SCAN relaxed the cells to zero pressure, though a cube keeps a shear stress of about 1 GPa, and aged them: it put a vacancy (neutral, and +2) or a proton at each O, or a hydride beside each metal atom, relaxed, undid that and relaxed again, and kept any form that was over 0.04 eV lower with no O–O or metal–metal bond. A wider search can still find lower ones. A sputtered or ALD film isn't made so, and its structure may differ.", "known_errors": "In six cells of different compositions, r²SCAN's search for the proton went on with more starts at every O and about 70% more hops, which lowered the lowest site in one, by 0.06 eV. An anneal by a learned potential, of 32 ps at up to 900 K, then led to a deeper site in two, by 0.12 and 0.18 eV (9 and 15% of the long-range barrier), or in all six, by up to 0.5, if changes that span the cell count. None of those cells was of lowered density. Some of a site's depth in a hybrid may be a gain of the film's that r²SCAN lacks. The remaining tests were of defects at single sites in such films. Forms in five compositions were relaxed again in cells eight times as large, in r²SCAN at the lower cutoff and with no new search. Some bare vacancies then gave their electrons to the band, and fell by 0.4 to 1.5 eV (30% of r²SCAN's gap or more), so the small cell can hold forms that a film wouldn't. They were all three neutral ones whose filled level lay within 0.3 eV of the conduction edge, three of 13 from there to 0.7, and seven of nine at +1 within 0.6, but none of 13 deeper forms. With electrons kept at the defect, 39 levels moved by 0.05 eV (root mean square; 4% of that gap), and 81 formation energies by 0.06, but 20 others, in which more than five atoms move over 0.5 Å, by 0.18 (15%). At the same structures, 16 r²SCAN levels differed in VASP by 0.04 eV, and 40 formation energies by 0.07 (root mean squares; 3 and 5% of the gap). From each method's conduction edge, 29 levels lay on average 0.57 eV higher in r²SCAN than in the RPA with G₀W₀'s edge, and 0.40 higher in HSE06 (19 and 14% of G₀W₀'s gap). DD-PBE0's and HISS's differed from the RPA's by 2 and 5% of it (root mean squares), though their gaps are 17% wider. Those tests were made before the hydroxyl was searched at −1. With about twice the starts its energy stayed within 0.05 eV at 17 of 24 sites, fell at six, by up to 0.3 eV (about 25% of r²SCAN's gap), and rose at one, by 0.4. A site then also starts from the whole cell's other minima, which lowered about one in eight, by a median of 0.3 eV and up to 1.2. Others may be missed by as much. In cells eight times as large, 20 forms with two electrons trapped beside one H were relaxed again too. Five of the nine whose filled level lay over r²SCAN's conduction edge or within 0.3 eV of it gave them to the band, but none of 11 deeper ones. With their electrons kept, their levels moved by 0.05 eV (root mean square; 3% of r²SCAN's gap). With the hydroxyl, 13 r²SCAN levels differed in VASP by 0.02 eV (2% of the gap), and 11 lay on average 0.57 eV over the RPA's, HSE06's 0.36 over, DD-PBE0's 0.04 under and HISS's 0.06 over (19, 12, 1 and 2% of G₀W₀'s gap). The correction for images puts its whole charge at the H, which by a model of two point charges lowers its level by about 0.02 eV.", "lab_check": "We found no measured thermodynamic level or formation energy of this defect in an amorphous film, so those and their trends with composition are unchecked. r²SCAN and HSE06 make H a shallow donor in crystalline ZnO, In₂O₃ and β-Ga₂O₃, as H or muonium is observed to be, while DD-PBE0 and HISS put its (+1/−1) level 0.3 eV under β-Ga₂O₃'s conduction edge. In dense amorphous InGaZnO₄ each method makes the lowest H⁺ stabler than the lowest H⁻ up to the conduction edge, in all eight cells, and in HSE06 no neutral atom was stable at any of 58 sites, as measured carriers and muons imply. A hydroxyl beside two trapped electrons, which was searched after that check, is stabler than the cell's lowest H⁺ at the edge in one of them in DD-PBE0 and HISS, and in none in r²SCAN or HSE06. With no bar set, H⁻'s filled level there (at the 50 or so sites where it stood out from the valence band) was on average 27% shallower in HSE06 than a measured state that grows with H but may be OH's, and 3 to 6% deeper in HISS and DD-PBE0. Five of hydrogen's harmonic wavenumbers in crystalline ZnO and In₂O₃ were 5.3% from measured ones in r²SCAN (root mean square, with the stretches' anharmonicity taken out), which just misses our bar of 5%. HSE06's gap of amorphous InGaZnO₄ is 21% under measured ones, and DD-PBE0's and HISS's are 8 to 9% over.", "cell": {"name": "cell 3", "atoms": "In28 Ga28 Zn14 O98", "side_Å": 12.84, "film's_density_g/cm³": 5.88, "defects_per_cm³": "5e+20"}, "table_in_r²SCAN": {"columns": "the O and its metals; and at its lowest minimum, H's distances to that O and to the next in Å, the furthest move of an atom of the film in Å, and the energy. Energies are in eV, over the table's lowest.", "rows": ["70 InGaZn 1.018 1.57 0.4 0.64", "71 In2Ga 1.006 1.60 0.5 2.04", "72 InGa2 0.982 2.29 0.4 1.35", "73 In2GaZn 0.973 2.09 0.7 0.90", "74 In2Ga 1.078 1.37 0.6 0.94", "75 In2Ga2 1.027 1.55 0.6 1.52", "76 InGa2Zn2 1.004 1.71 1.1 0.72", "77 InGa2Zn 1.029 1.50 1.3 0.82", "78 InGa2 0.995 1.65 1.6 0.81", "79 In2Ga 0.973 2.30 0.2 1.03", "80 InGa2 1.045 1.48 0.7 0.58", "81 In2Ga 0.983 2.08 0.3 0.95", "82 In2GaZn 0.977 1.90 0.4 1.43", "83 InGa2Zn 0.999 1.76 1.9 0.71", "84 In2Ga 0.977 1.97 0.4 1.22", "85 In3Zn 0.984 2.08 0.7 1.56", "86 InGa2Zn 0.968 2.41 1.2 1.14", "87 In3Ga 0.989 1.81 0.6 1.26", "88 In2Ga2Zn 1.020 1.56 0.5 1.77", "89 In2Ga 1.017 1.52 0.6 0.24", "90 In3Zn 0.985 2.01 1.1 1.21", "91 In3Zn 0.980 1.84 1.5 0.87", "92 In2Ga2 0.971 2.08 1.3 0.97", "93 InGaZn 0.975 2.24 1.8 0.47", "94 InGa2Zn 0.986 1.91 1.2 0.71", "95 In3 0.972 2.44 0.6 1.31", "96 In3Ga 0.983 1.80 0.5 1.66", "97 In2Ga 0.978 2.26 1.6 0.51", "98 In2Zn 0.993 1.71 0.3 0.23", "99 InGaZn 0.971 2.43 0.3 1.09", "100 In2Zn 0.982 1.89 1.3 0.52", "101 In3Ga 1.011 1.62 0.7 0.97", "102 In2Ga 0.998 1.80 0.4 0.49", "103 In2GaZn 0.986 1.86 2.1 0.64", "104 InGa2Zn 0.999 1.65 0.5 1.51", "105 InGa2Zn 1.018 1.55 0.5 1.03", "106 InGa2 0.977 1.96 0.7 0.56", "107 In2GaZn 0.995 1.75 0.5 0.78", "109 In2Ga 0.986 1.89 0.4 0.65", "110 In2Zn 0.968 2.30 2.0 0.12", "111 InGaZn2 0.998 1.83 1.1 0.98", "112 In3 1.002 1.74 1.6 0.51", "113 In2Ga 0.980 1.78 1.3 0.80", "114 InGa2Zn 1.002 1.63 0.7 1.04", "116 In3Zn 0.981 1.75 0.6 1.15", "117 InGaZn 0.973 2.25 0.3 1.07", "118 InGa2Zn 1.015 1.57 0.3 1.34", "119 In2Ga 1.025 1.55 0.3 0.21", "120 In2GaZn2 1.029 1.50 0.6 1.29", "121 In3Ga 0.994 1.72 1.6 0.00", "122 In2Ga 0.985 1.92 0.3 0.35", "123 InGa2 0.986 1.69 0.4 0.63", "124 In2Ga 0.996 1.77 0.4 0.74", "125 InGaZn 1.032 1.48 0.7 0.20", "126 InGaZn 0.995 1.73 0.3 1.34", "127 InGa2 1.038 1.54 0.3 0.61", "128 In2GaZn 1.065 1.43 0.8 0.90", "129 InGa2 0.999 1.68 1.2 0.67", "130 In3Ga 0.970 2.27 1.1 1.38", "131 InGa2 0.975 2.32 0.3 1.16", "132 In2Ga 0.999 1.69 0.8 0.69", "133 InGaZn 0.995 1.76 1.1 0.79", "134 InGa2 0.993 1.88 0.3 1.60", "135 In3Ga 1.014 1.51 0.8 0.90", "136 In4 0.988 1.73 0.8 0.50", "137 InGaZn 0.987 2.03 0.4 0.97", "138 InGaZn 1.011 1.54 1.4 0.16", "139 InGaZn 1.007 1.75 0.3 0.73", "140 Zn3 0.983 1.79 1.2 0.06", "141 Ga2Zn 1.011 1.63 0.6 0.64", "142 Ga2Zn 0.968 1.88 1.0 1.02", "143 In3Zn 0.979 2.06 0.7 1.53", "144 In3Ga 1.028 1.62 0.6 0.54", "145 In2Ga2 1.014 1.52 0.4 1.94", "146 InGa2 0.986 1.99 0.3 0.84", "147 InGa2 1.026 1.52 1.3 0.61", "149 In2GaZn 0.997 1.61 0.5 0.62", "150 In2Ga2 1.004 1.73 1.2 1.27", "151 Ga3Zn 0.980 1.85 0.7 1.79", "152 InGaZn 1.015 1.61 0.3 1.25", "153 Ga3 0.998 1.74 0.3 0.84", "154 In2GaZn 0.994 1.79 1.9 0.59", "155 In2GaZn 0.971 2.35 0.6 0.67", "156 Ga2Zn 0.970 2.31 0.2 1.18", "157 InGaZn 0.979 2.00 1.6 0.47", "158 InGa2 0.990 1.75 0.8 0.71", "159 In2GaZn 0.974 2.00 0.6 1.37", "160 Ga3 0.996 1.67 0.8 0.53", "161 In2GaZn 1.005 1.57 0.5 0.42", "162 InGa2Zn 0.991 1.69 0.6 0.93", "163 In2GaZn 0.987 1.80 0.7 1.05", "164 InZn2 0.976 2.04 0.8 0.10", "165 InGa2 0.989 2.00 0.3 0.96", "166 In3Ga 1.005 1.58 0.3 1.22", "167 In2Zn 0.974 2.31 0.8 0.20"], "mean_eV": 0.88, "standard_deviation_eV": 0.44, "mean_by_metals_eV": {"In2Zn": "0.27 at 4 sites", "InGaZn": "0.76 at 12 sites", "In2Ga": "0.78 at 14 sites", "In2GaZn": "0.85 at 11 sites", "InGa2": "0.85 at 13 sites", "Ga2Zn": "0.95 at 3 sites", "In3Ga": "0.99 at 8 sites", "InGa2Zn": "1.02 at 9 sites", "In3Zn": "1.26 at 5 sites", "In2Ga2": "1.42 at 4 sites"}}, "O_on_which_no_minimum_was_kept": {"InGa2": 1, "InGaZn2": 1, "In2Ga": 1}, "cell's_gap_eV": {"r²SCAN": 1.36, "HSE06": 2.49, "DD-PBE0": 3.46, "HISS": 3.41, "HSE06, relaxed": 2.51}, "lowest_at_charge_+1": [{"site": "O 121 (In3Ga)", "its_metals_in_the_perfect_film_(and_how_many_O_each_has)": "Ga at 1.88 Å (4 O), In at 2.08 Å (4 O), In at 2.15 Å (6 O), In at 2.40 Å (6 O)", "hydrogen_is": "a hydroxyl", "hydrogen": [{"nearest_O_Å": 0.994, "next_O_Å": 1.72, "between_those_O_Å": 2.7, "nearest_O's_metals": "Ga at 1.89 Å (4 O), In at 2.17 Å (6 O)", "Bader_charge_e": 0.62}], "H's_wavenumbers_cm⁻¹": [3145, 1191, 875], "film's_change": {"furthest_move": "In by 1.59 Å", "move_over_0.5_Å": "1 In, 1 Zn and 2 O", "bonds_broken": "2 In–O and 1 Zn–O", "bonds_made": "2 In–O"}, "atoms_within_3.5_Å_xyz": "H 0.00 0.00 0.00; O -0.60 0.09 0.79; O 0.97 0.19 -1.40; Ga -2.33 0.58 0.19; In 0.66 1.26 2.10; O 0.37 2.63 0.12; Ga -0.28 -0.42 -2.65; Ga 1.58 1.98 -1.28; O -1.50 -1.55 -1.86; O 1.75 -0.52 2.22; O -2.11 1.35 -1.44; O 0.91 -2.90 -0.62; In -1.24 -2.95 -0.35; In 2.31 -1.65 -1.67; O -3.04 -0.99 0.80; O 2.98 1.66 0.08; Zn -0.98 2.92 -1.47", "formation_energy_eV": {"r²SCAN": -1.23, "HSE06": -1.0, "DD-PBE0": -0.59, "HISS": -0.65, "HSE06, relaxed": -0.97}}, {"site": "O 140 (Zn3)", "its_metals_in_the_perfect_film_(and_how_many_O_each_has)": "Zn at 1.85 Å (3 O), Zn at 1.93 Å (4 O), Zn at 1.93 Å (4 O)", "hydrogen_is": "a hydroxyl", "hydrogen": [{"nearest_O_Å": 0.983, "next_O_Å": 1.79, "between_those_O_Å": 2.75, "nearest_O's_metals": "Zn at 1.89 Å (3 O), Zn at 2.01 Å (4 O)", "Bader_charge_e": 0.61}], "H's_wavenumbers_cm⁻¹": [3368, 1124, 835], "film's_change": {"furthest_move": "Zn by 1.16 Å", "move_over_0.5_Å": "1 Zn and 1 O", "bonds_broken": "1 In–O and 1 Zn–O", "bonds_made": "2 Zn–O"}, "atoms_within_3.5_Å_xyz": "H 0.00 0.00 0.00; O 0.49 -0.47 -0.71; O -0.90 0.48 1.46; Zn 2.27 -0.65 -0.10; Zn -0.17 -2.36 -0.87; Zn -1.84 0.17 -1.74; Zn 0.61 1.32 2.24; O 2.18 0.20 1.72; O -1.41 2.03 -1.34; In -1.05 -1.45 2.43; O -1.12 -2.72 0.81; O -1.85 -1.96 -1.85; Ga -2.52 1.18 2.00", "formation_energy_eV": {"r²SCAN": -1.17, "HSE06": -1.03, "DD-PBE0": -0.63, "HISS": -0.68, "HSE06, relaxed": -1.0}}], "lowest_H⁻_at_charge_−1,_from_165_starts": [{"hydrogen_is": "H on metal", "hydrogen": [{"nearest_O_Å": 2.402, "its_metals": "In at 1.79 Å (5 O), In at 2.30 Å (5 O), In at 2.42 Å (5 O)", "Bader_charge_e": -0.44}], "H's_wavenumbers_cm⁻¹": [1576, 833, 582], "film's_change": {"furthest_move": "O by 1.06 Å", "move_over_0.5_Å": "1 O", "bonds_broken": "2 In–O", "bonds_made": "1 Zn–O"}, "atoms_within_3.5_Å_xyz": "H 0.00 0.00 0.00; In 0.04 -0.27 1.76; In 0.44 -1.81 -1.35; O 1.31 1.78 -0.94; In -0.66 1.55 -1.74; O -0.03 -2.37 0.78; O -0.08 -0.24 -2.65; O 2.41 -1.13 -0.69; O -2.02 0.44 1.86; Ga 2.73 0.64 -0.79; O -0.92 2.77 0.05; Ga 0.86 2.80 0.55; O -2.50 0.64 -1.49; O 0.81 2.01 2.22; Ga -2.27 2.12 1.15; Zn -2.04 -2.77 0.40", "formation_energy_eV": {"r²SCAN": 1.06, "HSE06": 0.86, "DD-PBE0": 0.42, "HISS": 0.42, "HSE06, relaxed": 0.8}}, {"hydrogen_is": "H on metal", "hydrogen": [{"nearest_O_Å": 2.535, "its_metals": "In at 1.82 Å (5 O), In at 2.06 Å (5 O)", "Bader_charge_e": -0.4}], "H's_wavenumbers_cm⁻¹": [1456, 965, 592], "film's_change": {"furthest_move": "In by 0.33 Å"}, "atoms_within_3.5_Å_xyz": "H 0.00 0.00 0.00; In 0.80 -1.43 0.79; In -1.61 -0.48 -1.19; O -2.40 -0.18 0.79; O 2.33 -0.94 -0.74; O -1.05 -2.45 -0.01; O 1.99 1.58 0.95; O -1.20 1.35 -2.20; O -0.48 -1.73 -2.57; O -0.66 -1.68 2.56; Ga -2.39 -1.98 1.23; O -0.51 1.57 2.98; Zn -1.90 2.72 -0.90; O 2.24 -1.24 2.35", "formation_energy_eV": {"r²SCAN": 1.08, "HSE06": 0.95, "DD-PBE0": 0.54, "HISS": 0.58, "HSE06, relaxed": 0.92}}], "level_(+1/−1)_with_H⁻_alone_at_−1,_from_the_conduction_edge_eV": {"r²SCAN": 1.15, "HSE06": 0.94, "DD-PBE0": 0.53, "HISS": 0.55, "HSE06, relaxed": 0.9}, "methods_agree_on_its_sign": true, "lowest_hydroxyls_beside_two_trapped_electrons_at_charge_−1,_from_387_starts": [{"hydrogen_is": "a hydroxyl", "hydrogen": [{"nearest_O_Å": 0.977, "next_O_Å": 1.9, "between_those_O_Å": 2.87, "nearest_O's_metals": "Zn at 2.07 Å (4 O), In at 2.27 Å (6 O), In at 2.27 Å (5 O)", "Bader_charge_e": 0.6}], "trapped_electrons": {"of_the_highest_filled_level": "In with 4 O has 24% (and gains 0.68 e), In with 5 O has 15% (and gains 0.37 e)", "closest_of_those_metals": "In–In at 2.80 Å, against 3.09 in the perfect film"}, "H's_wavenumbers_cm⁻¹": [3491, 919, 852], "film's_change": {"furthest_move": "O by 2.23 Å", "move_over_0.5_Å": "2 O and 1 Zn", "bonds_broken": "1 In–O and 2 Zn–O", "bonds_made": "1 In–O and 1 Zn–O"}, "atoms_within_3.5_Å_xyz": "H 0.00 0.00 0.00; O -0.78 -0.40 -0.43; O 1.31 1.04 0.90; Zn -2.30 0.98 -0.69; Zn 2.07 -0.41 1.73; O 1.40 -1.61 -1.74; In -0.37 -0.93 -2.60; In -1.29 -2.48 0.30; O -1.27 2.52 -0.05; In 0.01 2.43 1.69; O 1.06 2.34 -1.85; O -2.33 -0.10 -2.53; In 2.59 2.25 -0.28; O -0.90 1.13 3.13", "formation_energy_eV": {"r²SCAN": 0.05, "HSE06": -0.16, "DD-PBE0": -0.57, "HISS": -0.53, "HSE06, relaxed": -0.21}, "notes": ["The film doesn't go back once this form is undone, but in r²SCAN stays 1.52 eV over where it began, which could hide a gain of its own."]}], "that_level_with_the_lower_of_H⁻_and_a_hydroxyl_beside_two_trapped_electrons_eV": {"r²SCAN": 0.64, "HSE06": 0.44, "DD-PBE0": 0.03, "HISS": 0.08, "HSE06, relaxed": 0.4}, "methods_agree_on_that_one's_sign": true, "notes": ["The defect was undone at 40 minima of charge +1, and the film gained under 0.05 eV at each."], "run_times": ["rough r²SCAN relaxations of a search, in our DFT code, 179 runs (168 to 169 atoms): 95 to 3,146 s each on 4 vCPUs (AMD EPYC, Intel Xeon).", "r²SCAN single points at the search's sites, with the search for lower states, in our DFT code, 4 runs (169 atoms): 82 to 112 s each on one H200.", "r²SCAN relaxation and single point, in our DFT code, 9 runs (169 atoms): 12 to 22 s each on one H200.", "single points in HSE06, DD-PBE0, HISS, with the search for lower states, in our DFT code, 20 runs (168 to 169 atoms): 38 to 63 s each on one H200.", "HSE06 relaxation and single point, in our DFT code, 9 runs (168 to 169 atoms): 22 to 40 s each on one H200.", "r²SCAN relaxation and single point, in our DFT code, 3 runs (168 to 169 atoms): 226 to 862 s each on 8 vCPUs (AMD EPYC, Intel Xeon).", "rough r²SCAN relaxations of a search, in our DFT code (168 atoms): 45 s on 8 vCPUs (AMD EPYC).", "single points in r²SCAN, HSE06, DD-PBE0, HISS, with the search for lower states, in our DFT code (168 atoms): 126 s on one H200.", "single points in HSE06, with the search for lower states, in our DFT code (168 atoms): 35 s on one H200.", "the whole cell's rough r²SCAN force constants, by finite differences, in our DFT code, 16 runs (169 atoms): 115 to 163 s each on one H200.", "HSE06 relaxation and single point, in our DFT code, 2 runs (169 atoms): 23 to 35 s each on one H100.", "r²SCAN saddle search and single point, in our DFT code, 10 runs (169 atoms): 14 to 20 s each on one H200.", "HSE06 saddle search and single point, in our DFT code, 10 runs (169 atoms): 28 to 58 s each on one H200.", "the whole cell's rough r²SCAN force constants, by finite differences, in our DFT code, 5 runs (169 atoms): 140 to 170 s each on one H100.", "the molecule H₂ in each method, in our DFT code (2 atoms): 50 s on one H200.", "r²SCAN saddle search and single point, in our DFT code, 4 runs (169 atoms): 228 to 324 s each on 8 vCPUs (AMD EPYC, Intel Xeon).", "single points in HSE06, DD-PBE0, HISS, with the search for lower states, in our DFT code, 5 runs (169 atoms): 38 to 58 s each on one H100.", "HSE06 saddle search and single point, in our DFT code, 4 runs (169 atoms): 34 to 40 s each on one H100.", "r²SCAN force constants by finite differences, in our DFT code, 9 runs (169 atoms): 10 to 19 s each on one H200.", "r²SCAN force constants by finite differences, in our DFT code (169 atoms): 996 s on 8 vCPUs (Intel Xeon)."]}